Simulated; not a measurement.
{"formula": "CeOs4P12", "space_group": "Im-3", "property": "relaxed structure and ground state", "method": {"name": "r²SCAN+D3", "program": "dft", "in_general": "The crystal is relaxed with density functional theory in a plane-wave PAW code, using r²SCAN+D3, with spin. That is r²SCAN, a meta-GGA functional, with the D3(BJ) correction for dispersion forces. DFT starts from a learned potential's guess (PET-MAD or PET-OMat) where that lies near the starting structure, and from the starting structure too where the guess goes far. A few collinear magnetic orders are tried wherever a moment survives, and the relaxation keeps the starting symmetry unless such an order lowers it. All this is at 0 K, for perfectly ordered crystals, without zero-point energy, spin–orbit coupling or a Hubbard U. D3 adds an attraction between pairs of atoms, whose strength goes by their elements and their numbers of neighbours. It is used with Becke–Johnson damping and without its three-body term. D4 has one, but its pair terms differ too, since they depend on charges and have other fitted numbers. In the binding between layers, chains or molecules, that difference outweighed the triples in about half of 38 crystals that we compared. For some elements the pairs' strength can change abruptly with the number of neighbours, which put steps of up to 75 meV per atom in the energies of their measured crystals as we scaled the cells. Such steps turned up with Cr, Mn, Fe, Co, Ni, Ge, Mo, Tc, Ru, Pd, In, Sn, W, Re, Tl and Pb, though seldom with some of them."}, "notes": ["r²SCAN leaves the 4f electron of trivalent Ce at the Fermi level, which can make an insulator a metal. A partly filled 4f shell has several states in r²SCAN, and a calculation can end in one that is up to 0.1 eV per atom above the lowest."], "structure": {"cell": {"a": 8.055}, "sites": [["Ce", "2a", 0, 0, 0], ["Os", "8c", 0.25, 0.25, 0.25], ["P", "24g", 0, 0.1431, 0.356]], "relaxed_in": "r²SCAN+D3", "starting_structure": "a calculated one from the Materials Project", "before_relaxation": {"space_group": "Im-3", "cell": {"a": 8.084}, "sites": [["Ce", "2a", 0, 0, 0], ["Os", "8c", 0.25, 0.25, 0.25], ["P", "24g", 0, 0.143, 0.3555]]}}, "values": {"volume_Å3_per_atom": 15.37, "density_g_per_cm3": 8.09, "formation_energy_eV_per_atom": -0.754, "band_gap_eV": 0.25, "least_direct_gap_eV": 0.3, "magnetic_order": "antiferromagnetic", "net_spin_moment_μB_per_formula_unit": 0.0, "largest_atomic_spin_moment_μB": 0.53}, "notes_on_the_results": {"notes": ["Relaxed CeOs₄P₁₂: space group Im-3, 17 atoms in the primitive cell, 15.37 Å³ per atom, 8.09 g/cm³", "Neighbours: Ce has 12 P at 3.09 Å and 8 Os at 3.49 Å. Os has 6 P at 2.35 Å and 2 Ce at 3.49 Å [OsP₆ octahedron, angles 83 to 97°]. P has 2 P at 2.31 and 2.32 Å, 2 Os at 2.35 Å and 1 Ce at 3.09 Å.", "Formation energy: −0.754 eV per atom, from fcc Ce (space group Fm-3m), hcp Os (space group P6_3/mmc) and black P (space group Cmce; measured enthalpies usually start from red P or else from white P, which lies higher).", "Magnetism: antiferromagnetic, with no net moment. Spins are opposed in all of the Ce–Ce pairs at 6.98 Å and in none at 8.05 Å. The spins form alternating (100) layers, 4.0 Å apart. The moments within atomic spheres, whose radii are about 0.4 of each atom's shortest bond and so grow with it, are Ce ±0.53 μB.", "This is the lowest state found from six collinear starts. On the structure relaxed from parallel spins, rougher runs with fewer k-points give the states these energies in meV per Ce, by the share of Ce–Ce pairs that are opposed: this order (all at 6.97 Å), −16.4; half at 6.97 Å, −7.8; no moments, 0. With each relaxed and with the full k-points, this state lies 16.8 meV per Ce below the state without moments.", "Band gap (r²SCAN+D3): 0.25 eV, indirect. The least direct gap is 0.30 eV. That is in the zone of the magnetic cell, which is twice as large as the crystal's primitive cell and folds its bands."]}, "run_times": {"this_calculation": ["r²SCAN+D3 single point, 10 runs: from 5 s (17 atoms, 54 k-points, light settings) to 51 s (17 atoms, 4×4×4 k-mesh, spin-polarised, light settings) on 4 vCPUs (AMD EPYC), summing to 3.6 min.", "r²SCAN+D3 single point, 3 runs (spin-polarised): from 15 s (17 atoms, 4×4×4 k-mesh, light settings) to 91 s (34 atoms, 108 k-points) on 16 vCPUs (AMD EPYC), summing to 2.5 min.", "r²SCAN+D3 relaxation, 5 runs: from 20 s (17 atoms, 5×5×5 k-mesh, 4 steps) to 64 s (17 atoms, 6×6×6 k-mesh, spin-polarised, 4 steps) on 16 vCPUs, summing to 3.6 min.", "r²SCAN+D3 single point with band energies, 2 runs (34 atoms, 108 k-points, spin-polarised): 77 s (bands at 32 k-points) and 2.1 min (bands at 23 k-points) on 16 vCPUs (AMD EPYC).", "s-dftd3, D3 dispersion energies at several volumes (17 atoms): 1 s on 4 vCPUs (AMD EPYC).", "Together these used 2.8 vCPU-hours."]}}